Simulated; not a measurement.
{"material": "amorphous SiO₂/largely crystalline HfO₂ with an oxide layer of 75% Be and 25% Sr", "family": "dipole layers between amorphous silica and largely crystalline hafnia", "design": {"dopant": "Be", "codopant": "Sr", "share": 25}, "added_cations_1e14_per_cm2": {"Be": 5.44, "Sr": 1.81}, "method": "Learned potentials made this structure. NEP89 quenched the two films, and PET-MAD relaxed them, and then, with every mass set to 25 u, melted the middle of the stack at 5000 K, held it at 3200 K for 4.5 ps, cooled it to 1400 K in 9 ps and then to 100 K, and relaxed it. r²SCAN at 500 eV (PAW, Γ point, dipole correction) then relaxed it for up to 12 steps, towards 0.12 eV/Å. Atoms tagged 0 stayed where the potentials put them, and those tagged 2 moved as one body. The undoped stacks' and crystalline oxides' values were calculated beforehand in the DFT code, with the same PAW files. A threshold shift is the vacuum step of a blank, which is the same stack with a layer of HfO₂, less this stack's.", "check_against_measurements": "This method missed its check: for six elements, differences between mean shifts were 0.32 V off, where 0.25 was allowed and predicting no change gives 0.44. That supports a large change's direction, and not its size. The other quantities are unchecked. No measured shift was compared for Be. Measured with Sr alone, in other stacks: the most negative of five caps of unknown dose (Kirsch et al., Applied Physics Letters, 2008), whose shifts were 0.25 to 0.6 V in size (Sivasubramani et al., VLSI Symposium 2007).", "limits": "There is no silicon channel, gate metal or fixed charge, and the layer was put at the interface by hand. The potentials have no explicit long-range electrostatics. PET-MAD's energies favour large dipoles more than r²SCAN's do, so it probably exaggerates differences between layers. The slab's free faces can set its gap. The melt's height is fixed by an assumed volume for each oxide, which the added thickness mostly repeats.", "note": "This is one small glass. Its step scatters from glass to glass by 0.6 to 1.2 V, depending on the layer, so only the mean of many is a prediction. A state's shares are as the DFT code divides it among the atoms, and another division would give other shares.", "zero_of_the_shifts": "The blank only adds HfO₂ to HfO₂, which should shift nothing, yet its vacuum step lies 0.26 ± 0.05 V from that of the stack with no layer, for an unknown cause. So the zero of these shifts is unsure by about that much, and those from the blank were mostly more negative than the measured ones.", "threshold_shift_of_all_cells_V": {"mean": -0.321, "standard_error": 0.072, "cells": 128, "mean_from_the_stack_with_no_layer": -0.056}, "r2SCAN": {"vacuum_step_hafnia_less_silica_eV": -2.567, "slab_gap_eV": 2.516, "highest_filled_state_shares": {"Si": 0.04, "O": 0.95, "Hf": 0.0, "Sr": 0.01, "Be": 0.0}, "lowest_empty_state_shares": {"Si": 0.0, "O": 0.41, "Hf": 0.59, "Sr": 0.0, "Be": 0.0}, "threshold_shift_V": 1.319, "largest_force_left_eV_per_angstrom": 0.077, "dopants": {"Be": {"effective_coordination_number": 3.13, "oxygen_bond_angstrom": 1.568, "share_of_its_oxygens_on_Si": 0.38, "share_of_its_oxygens_on_Hf": 0.69}, "Sr": {"effective_coordination_number": 4.27, "oxygen_bond_angstrom": 2.503, "share_of_its_oxygens_on_Si": 0.56, "share_of_its_oxygens_on_Hf": 0.56}}, "Si_O_Si_bridges": 42, "oxygens_on_one_Si": 12, "O_O_bonds": 0}, "structure_from_the_learned_potentials": {"cell_angstrom": [10.5, 10.5, 28.0], "elements": "Si O O O O O O Si O Si O O Si O Si Si O O O O O O O Si O Si Si Si O Si O O Si O Si O O O Si Si O O O O O O Si Si O O O O O O Si Si O O O O O Si Si O O O O Si O Si O Si Hf O O Hf O O Hf Hf Hf O O Hf O O Hf O O O O O O Hf Hf O O Hf O O O O O O O O Hf O O Hf O O Hf Hf O O Hf O O O O O O Hf O Hf O O O Hf O O O Hf Hf Hf Hf O O O O O Hf Hf Sr O O O Be O Be O Sr Be Be Be O O O Be", "tags": "1110101010101110100110010101011000111110100101100001110011010011010000012111122211122211212122121112111211122212212212112221211112122121212122221111111111111111", "positions_angstrom": [[8.404, 3.263, 11.563], [0.969, 0.252, 10.919], [6.861, 0.082, 13.626], [4.388, 4.452, 6.178], [8.516, 8.632, 14.372], [7.135, 4.186, 6.111], [1.362, 2.445, 12.311], [8.097, 5.47, 6.486], [7.282, 2.69, 12.522], [2.338, 1.19, 5.922], [6.132, 1.459, 9.892], [5.652, 2.505, 7.555], [5.964, 7.511, 9.734], [6.906, 6.233, 10.087], [9.921, 5.864, 12.096], [0.326, 8.301, 8.547], [7.026, 8.651, 10.223], [5.387, 7.601, 8.156], [7.51, 8.94, 7.089], [4.811, 0.611, 11.876], [0.523, 8.374, 11.984], [2.685, 3.723, 7.89], [7.8, 0.941, 7.68], [0.555, 1.795, 11.031], [9.202, 10.196, 5.534], [4.774, 1.794, 10.759], [0.176, 9.542, 5.865], [8.376, 9.995, 13.461], [9.549, 5.746, 5.786], [1.315, 2.517, 13.961], [8.828, 6.997, 11.623], [5.148, 8.707, 5.894], [6.307, 1.23, 8.327], [0.181, 9.492, 7.479], [1.484, 9.205, 11.04], [3.405, 6.742, 12.926], [9.507, 8.409, 9.506], [4.673, 7.41, 10.696], [7.368, 4.988, 9.209], [5.132, 10.328, 6.15], [0.69, 5.548, 11.224], [1.743, 5.409, 5.95], [5.978, 4.854, 8.392], [10.446, 6.343, 13.654], [0.517, 6.892, 7.757], [3.518, 1.918, 9.685], [4.011, 7.965, 12.086], [0.481, 6.482, 6.183], [0.49, 7.967, 5.397], [2.345, 2.781, 5.465], [3.814, 0.568, 5.605], [2.971, 9.131, 11.654], [1.577, 8.599, 9.522], [9.495, 2.089, 11.24], [2.765, 4.144, 6.32], [6.256, 7.944, 6.825], [7.851, 3.762, 10.102], [5.099, 8.739, 13.034], [8.501, 5.274, 8.062], [4.82, 3.151, 11.65], [6.557, 0.323, 5.487], [7.849, 10.387, 6.418], [5.292, 10.343, 13.231], [8.651, 9.629, 11.91], [1.267, 0.123, 5.293], [1.044, 2.558, 9.664], [5.297, 0.058, 7.776], [2.272, 2.344, 8.636], [1.971, 1.234, 7.506], [5.749, 4.013, 7.001], [7.004, 6.656, 6.206], [8.558, 8.39, 10.835], [9.98, 2.243, 22.272], [4.727, 0.035, 18.388], [6.679, 5.544, 17.753], [8.324, 7.976, 16.151], [9.8, 0.566, 19.125], [3.582, 3.992, 22.699], [2.139, 7.491, 21.177], [4.73, 5.74, 22.265], [1.16, 5.844, 18.209], [4.713, 7.837, 18.651], [1.933, 7.576, 19.014], [9.978, 5.742, 22.281], [5.98, 5.741, 20.68], [6.022, 0.49, 22.646], [1.03, 2.036, 18.351], [7.339, 3.049, 18.391], [8.83, 7.494, 22.707], [2.534, 9.375, 16.652], [8.833, 0.499, 22.707], [2.08, 0.402, 19.089], [8.831, 3.991, 22.702], [4.728, 9.238, 22.271], [5.526, 2.018, 18.584], [0.729, 9.236, 20.695], [5.523, 2.017, 16.596], [8.484, 4.699, 17.454], [0.095, 0.994, 16.837], [0.773, 3.994, 22.645], [7.849, 7.958, 19.027], [6.423, 8.221, 16.546], [1.823, 3.992, 18.965], [3.257, 9.239, 20.883], [9.692, 5.83, 18.438], [10.259, 8.542, 17.066], [3.139, 9.263, 18.49], [8.509, 2.244, 20.883], [0.773, 0.492, 22.645], [7.395, 7.493, 21.174], [2.782, 2.508, 17.173], [3.581, 7.49, 22.698], [9.98, 9.242, 22.282], [5.014, 5.789, 18.657], [8.508, 9.245, 20.896], [3.254, 5.741, 20.882], [0.929, 10.032, 15.644], [0.736, 2.241, 20.69], [4.545, 3.763, 18.876], [7.092, 0.597, 19.056], [0.728, 5.745, 20.693], [3.26, 2.24, 20.888], [6.022, 3.997, 22.646], [8.582, 1.455, 17.694], [3.582, 0.489, 22.702], [6.351, 9.186, 18.291], [5.48, 2.934, 14.365], [1.174, 8.479, 14.523], [3.35, 5.48, 17.521], [7.396, 0.494, 21.179], [0.95, 5.846, 16.238], [8.507, 5.744, 20.892], [6.021, 7.487, 22.641], [9.615, 9.141, 18.847], [7.393, 3.994, 21.173], [3.814, 2.056, 15.298], [4.728, 2.241, 22.278], [1.85, 1.11, 14.682], [5.982, 2.247, 20.695], [8.205, 9.866, 17.305], [0.772, 7.493, 22.655], [5.982, 9.237, 20.688], [2.144, 3.99, 21.173], [2.145, 0.49, 21.174], [2.771, 4.691, 11.77], [9.455, 0.49, 14.199], [8.05, 2.283, 15.768], [9.041, 4.522, 12.345], [5.854, 3.012, 12.847], [2.64, 3.437, 14.28], [3.174, 3.871, 17.988], [10.395, 2.962, 14.531], [2.98, 7.026, 15.281], [10.306, 5.902, 15.179], [0.542, 7.793, 13.351], [6.513, 2.413, 15.427], [9.832, 3.142, 17.919], [4.406, 0.369, 14.476], [8.825, 5.955, 15.846], [9.248, 1.968, 14.74]]}, "structure_after_r2SCAN": {"cell_angstrom": [10.5, 10.5, 28.0], "elements": "Si O O O O O O Si O Si O O Si O Si Si O O O O O O O Si O Si Si Si O Si O O Si O Si O O O Si Si O O O O O O Si Si O O O O O O Si Si O O O O O Si Si O O O O Si O Si O Si Hf O O Hf O O Hf Hf Hf O O Hf O O Hf O O O O O O Hf Hf O O Hf O O O O O O O O Hf O O Hf O O Hf Hf O O Hf O O O O O O Hf O Hf O O O Hf O O O Hf Hf Hf Hf O O O O O Hf Hf Sr O O O Be O Be O Sr Be Be Be O O O Be", "tags": "1110101010101110100110010101011000111110100101100001110011010011010000012111122211122211212122121112111211122212212212112221211112122121212122221111111111111111", "positions_angstrom": [[8.4, 3.366, 11.52], [0.949, 0.369, 10.835], [6.828, 0.227, 13.539], [4.388, 4.452, 6.178], [8.564, 8.85, 14.227], [7.135, 4.186, 6.111], [1.385, 2.629, 12.141], [8.097, 5.47, 6.486], [7.288, 2.819, 12.512], [2.338, 1.19, 5.922], [6.114, 1.456, 9.893], [5.652, 2.505, 7.555], [5.961, 7.56, 9.712], [6.889, 6.275, 10.075], [9.884, 6.013, 11.961], [0.326, 8.301, 8.547], [6.997, 8.729, 10.157], [5.387, 7.601, 8.156], [7.51, 8.94, 7.089], [4.735, 0.807, 11.919], [0.47, 8.518, 11.853], [2.685, 3.723, 7.89], [7.8, 0.941, 7.68], [0.531, 1.909, 10.939], [9.202, 10.196, 5.534], [4.762, 1.893, 10.712], [0.176, 9.542, 5.865], [8.346, 10.197, 13.309], [9.549, 5.746, 5.786], [1.293, 2.756, 13.776], [8.756, 7.154, 11.606], [5.148, 8.707, 5.894], [6.307, 1.23, 8.327], [0.181, 9.492, 7.479], [1.473, 9.333, 10.952], [3.313, 6.902, 12.82], [9.487, 8.442, 9.457], [4.662, 7.503, 10.671], [7.358, 5.029, 9.195], [5.132, 10.328, 6.15], [0.621, 5.718, 11.039], [1.743, 5.409, 5.95], [5.978, 4.854, 8.392], [10.434, 6.5, 13.492], [0.517, 6.892, 7.757], [3.475, 1.92, 9.69], [3.975, 8.114, 12.015], [0.481, 6.482, 6.183], [0.49, 7.967, 5.397], [2.345, 2.781, 5.465], [3.814, 0.568, 5.605], [2.957, 9.293, 11.576], [1.595, 8.65, 9.479], [9.484, 2.183, 11.235], [2.765, 4.144, 6.32], [6.256, 7.944, 6.825], [7.811, 3.78, 10.066], [5.041, 8.888, 12.99], [8.501, 5.274, 8.062], [4.85, 3.326, 11.464], [6.557, 0.323, 5.487], [7.849, 10.387, 6.418], [5.245, 10.487, 13.223], [8.614, 9.817, 11.768], [1.267, 0.123, 5.293], [0.985, 2.636, 9.559], [5.297, 0.058, 7.776], [2.272, 2.344, 8.636], [1.971, 1.234, 7.506], [5.749, 4.013, 7.001], [7.004, 6.656, 6.206], [8.529, 8.516, 10.763], [9.812, 2.595, 21.985], [4.558, 0.392, 18.125], [6.539, 5.918, 17.443], [8.198, 8.207, 15.979], [9.643, 0.932, 18.876], [3.414, 4.344, 22.412], [1.972, 7.842, 20.89], [4.563, 6.092, 21.978], [0.986, 6.184, 17.981], [4.577, 8.194, 18.334], [1.792, 7.917, 18.752], [9.81, 6.094, 21.994], [5.812, 6.093, 20.393], [5.854, 0.842, 22.359], [0.892, 2.372, 18.064], [7.184, 3.424, 18.192], [8.663, 7.845, 22.42], [2.35, 9.72, 16.422], [8.666, 0.851, 22.42], [1.915, 0.745, 18.822], [8.664, 4.343, 22.415], [4.561, 9.59, 21.984], [5.328, 2.376, 18.335], [0.562, 9.588, 20.408], [5.514, 2.304, 16.383], [8.33, 5.007, 17.206], [-0.031, 1.333, 16.586], [0.605, 4.346, 22.358], [7.667, 8.321, 18.738], [6.298, 8.6, 16.233], [1.684, 4.334, 18.689], [3.09, 9.591, 20.596], [9.508, 6.198, 18.166], [10.111, 8.839, 16.852], [2.98, 9.611, 18.219], [8.341, 2.595, 20.596], [0.606, 0.844, 22.358], [7.227, 7.844, 20.887], [2.755, 2.813, 16.977], [3.414, 7.842, 22.411], [9.813, 9.594, 21.996], [4.884, 6.151, 18.37], [8.34, 9.596, 20.609], [3.086, 6.093, 20.595], [0.721, 10.304, 15.378], [0.569, 2.593, 20.403], [4.411, 4.145, 18.638], [6.923, 0.955, 18.784], [0.56, 6.097, 20.407], [3.093, 2.591, 20.602], [5.855, 4.349, 22.359], [8.417, 1.807, 17.456], [3.415, 0.84, 22.415], [6.187, 9.562, 17.967], [5.379, 3.162, 14.158], [1.074, 8.715, 14.355], [3.216, 5.824, 17.263], [7.228, 0.845, 20.892], [0.8, 6.116, 16.039], [8.339, 6.096, 20.606], [5.854, 7.839, 22.354], [9.44, 9.512, 18.589], [7.225, 4.346, 20.887], [3.753, 2.28, 15.121], [4.561, 2.592, 21.991], [1.808, 1.342, 14.494], [5.815, 2.599, 20.408], [8.08, 10.216, 17.049], [0.604, 7.845, 22.368], [5.815, 9.588, 20.402], [1.976, 4.342, 20.886], [1.978, 0.841, 20.888], [2.75, 4.908, 11.523], [9.414, 0.723, 14.035], [7.983, 2.604, 15.523], [9.019, 4.668, 12.231], [5.836, 3.192, 12.677], [2.602, 3.676, 14.111], [3.051, 4.239, 17.742], [10.362, 3.202, 14.31], [2.883, 7.282, 15.125], [10.177, 6.116, 14.974], [0.458, 7.964, 13.22], [6.451, 2.687, 15.183], [9.686, 3.481, 17.689], [4.399, 0.515, 14.492], [8.687, 6.201, 15.577], [9.191, 2.24, 14.527]]}, "run_times": ["melt and quench of 2 cells with the learned potential PET-MAD, 64 runs (160 atoms): 2,404 to 5,234 s each on 4 vCPUs (AMD EPYC, Intel Xeon).", "r²SCAN relaxation, 128 runs (160 atoms): 104 to 851 s each on 16 vCPUs (AMD EPYC, Intel Xeon).", "HSE06 single point, 4 runs (160 atoms): 372 to 573 s each on 16 vCPUs (AMD EPYC, Intel Xeon)."]}